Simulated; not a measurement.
{"formula": "Fe2GeO4", "space_group": "I4_1/a", "property": "a calculation that gave no result", "of": "the paramagnet's gap, local moment and mass enhancement, from its frontier d bands alone", "method": {"name": "DMFT on the frontier bands, starting from the crystal as relaxed in r²SCAN+U (U = 2.5 eV on Fe)", "program": "Quantum ESPRESSO 7.5", "settings": {"bands": "r2scan", "kelvin": 600}, "in_general": "Dynamical mean-field theory, by quantum Monte Carlo without magnetic order, on only the r²SCAN d bands at the Fermi level, which must stand apart. U and J come from the constrained RPA, raised by 15% (PBEsol's by 30%) where only some d orbitals count. Only density–density terms are kept. Correlations between atoms, spin–orbit coupling and other bands, which may narrow a gap, are left out. Quantum ESPRESSO gives the bands, our DFT code U and J, w2dynamics the impurity's solution, and TRIQS the lattice sums. Our own scripts choose the bands, run the loop, fit the self-energy, and derive gaps, masses and γ."}, "notes": ["Its times may leave out other runs that it had begun."], "structure": {"origin_choice": 2, "cell": {"a": 5.953, "c": 8.469}, "sites": [["Fe", "8c", 0, 0, 0], ["Ge", "4b", 0, 0.25, 0.625], ["O", "16f", 0.0054, 0.0062, 0.7463]], "relaxed_in": "r²SCAN+U (U = 2.5 eV on Fe)", "starting_structure": "a measured one from the Crystallography Open Database"}, "notes_on_the_results": {"notes": ["In r²SCAN without spin, other bands cross Fe's d bands or pass the Fermi level beside them, so neither some of its d orbitals nor all five can be treated alone. Its states at the Fermi level are mostly of three d orbitals. Bands from beneath, largely Fe's other d states, cross or mix with their bands in 100% of the zone, about 0.6 eV above the Fermi level. Bands from above, with little of Fe's d character, cross or mix with all five orbitals' bands in 5% of the zone."]}, "run_times": {"this_calculation": ["Quantum ESPRESSO, r²SCAN ground state and orbital-projected bands (14 atoms): 6.0 min on 16 vCPUs (Intel Xeon)."]}}